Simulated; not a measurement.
{"formula": "InIrO4", "space_group": "I4_1md", "property": "magnetic moments under pressure", "method": {"name": "r²SCAN, from cells of slightly less and more volume with the shape and atoms relaxed, at 0 K", "program": "dft", "known_error": "In our tests of r²SCAN on three strongly magnetic metals, the net moment's fall with pressure was within 12% of the measured one in two of them, but three times too small in YFe₂, and in 29 crystals whose d ln m/d ln V was 1 or more, another meta-GGA found no magnetic order in half, and typically differed by a factor of two in the rest."}, "notes": ["The values leave out spin–orbit coupling.", "The remaining notes are on the crystal's structure and ground state.", "Without a U, r²SCAN can turn an insulating oxide or halide with moments into a metal.", "The magnetic orders were compared without spin–orbit coupling, which is strong on Ir, and can change which is lowest.", "r²SCAN can give a metal moments that are too large, or that the real one lacks, and can choose the wrong order."], "caution": "The crystal's structure or ground state is in some doubt; see the notes after the results.", "structure": {"cell": {"a": 6.583, "c": 6.524}, "sites": [["In", "4a", 0, 0, 0], ["Ir", "4a", 0, 0, 0.4911], ["O", "8b", 0, 0.1869, 0.2666], ["O", "8b", 0, 0.1999, 0.7312]], "relaxed_in": "r²SCAN", "starting_structure": "a calculated one from the Alexandria database"}, "values": {"log_moment_slope_with_log_volume": 1.84, "hydrostatic_bulk_modulus_GPa": 205}, "ground_state": {"method": "r²SCAN", "program": "dft", "energy_above_hull_meV_per_atom": 65, "magnetic_order": "antiferromagnetic"}, "notes_on_the_results": {"notes": ["With 2% less and more volume (steps of 0.02 in ln V), and the shape and atoms relaxed, in the same magnetic order, the pressure changes by +4.29 and −3.90 GPa, which is a bulk modulus of 205 GPa. Each 1% of volume changes a by 0.41% and c by 0.18%.", "The integral of the spin density's size, which is 0.22 μB per atom, changes by −3.76% when squeezed and by +3.61% when stretched, so d ln m/d ln V is 1.84.", "The remaining notes are on the crystal's structure and ground state.", "Another structure of this formula, one from OQMD in space group P2_1/c, lies 40 meV per atom below the crystal.", "Spin–orbit coupling takes the ground state's density of states at the Fermi level from 0.06 to 0.08 per eV per atom.", "By the formula's charges, its Ir has four 5d electrons, and in an octahedron spin–orbit coupling usually leaves such an ion with no moment (J = 0). So the real crystal may well have no moments on Ir, and no order of them. In our tests K₂OsBr₆ and Ba₂YIrO₆ kept their moments even with the coupling, though both are really non-magnetic (Warzanowski et al., doi:10.1103/PhysRevB.108.125120, 2023; and Hammerath et al., arXiv:1707.06027, 2017)."]}, "run_times": {"this_property": ["r²SCAN relaxation in a fixed cell, 5 runs (12 atoms, 9×9×9 k-mesh, spin-polarised): from 28 s (2 steps) to 53 s (5 steps) on 16 vCPUs (AMD EPYC), summing to 3.2 min."]}}